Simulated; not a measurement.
{"formula": "HfTaMoO6", "space_group": "P-31c", "property": "electronic permittivity and Born charges", "method": {"name": "HSE06 perturbation theory, with the ions held, on the structure from r²SCAN+U (U = 2.7 eV on Mo), in its magnetic order", "program": "dft", "known_error": "In our tests of HSE06 on 15 magnetic insulators, beside four in which it gave no value or didn't finish, the electronic permittivity was typically 6% from the measured one, and no crystal's mean error was much over 10%, except in two compounds of Eu, whose values were 20 and 51% too high, but no tested crystal had a moment on a 4d or 5d metal."}, "notes": ["The indices and the reflectance, at normal incidence, hold well below the gap and above the vibrations, and the polarisability is by Clausius and Mossotti's relation. A single permittivity is a mean over directions, and the single index and the reflectance follow from the mean electronic permittivity. The principal indices are listed lowest first, and the birefringence is their spread.", "Tensors have x along a and y in the plane of a and b, and a Born tensor is that of the atom at its site's listed position, with a row for each direction of the field.", "The structure's stability wasn't tested in HSE06.", "The values leave out spin–orbit coupling.", "The remaining notes are on the crystal's structure and ground state.", "The gap in r²SCAN+U may be too narrow, but a U on Mo or W can also open a gap in a crystal that is really a metal.", "r²SCAN+U can choose the wrong magnetic order, or give one to a crystal that really has none."], "structure": {"cell": {"a": 5.299, "c": 8.931}, "sites": [["Hf", "2c", "1/3", "2/3", 0.25], ["Ta", "2d", "2/3", "1/3", 0.25], ["Mo", "2b", 0, 0, 0], ["O", "12i", 0.0133, 0.3513, 0.6314]], "relaxed_in": "r²SCAN+U (U = 2.7 eV on Mo)", "starting_structure": "a calculated one from the Alexandria database"}, "values": {"electronic_permittivity": 4.94, "refractive_index": 2.22, "principal_refractive_indices": [2.122, 2.271, 2.271], "birefringence": 0.149, "reflectance_below_the_gap": 0.144, "electronic_polarisability_Å3_per_formula_unit": 14.7, "electronic_permittivity_tensor": [[5.16, 0, 0], [0, 5.16, 0], [0, 0, 4.5]], "born_charges_e": [{"site": "Hf", "mean": 5.27, "tensor": [[6.05, 0, 0], [0, 6.05, 0], [0, 0, 3.72]]}, {"site": "Ta", "mean": 6.83, "tensor": [[7.53, 0, 0], [0, 7.53, 0], [0, 0, 5.42]]}, {"site": "Mo", "mean": 3.89, "tensor": [[3.85, -0.14, 0], [0.14, 3.85, 0], [0, 0, 3.98]]}, {"site": "O", "mean": -2.66, "tensor": [[-2.87, -0.45, 0.36], [-0.44, -2.94, -1.18], [0.32, -1.3, -2.19]]}]}, "ground_state": {"method": "r²SCAN+U", "program": "dft", "energy_above_hull_meV_per_atom": 101, "magnetic_order": "antiferromagnetic"}, "run_times": {"this_property": ["HSE06 single point (18 atoms, 18 k-points, spin-polarised): 13 s on 16 vCPUs (AMD EPYC).", "HSE06 DFPT permittivity and Born charges with their ground state (18 atoms, 18 k-points, further k-points of its own for the field's response, spin-polarised): 2.6 min on 16 vCPUs (AMD EPYC).", "Together these used 45 vCPU-minutes."]}}